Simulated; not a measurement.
{"formula": "CaAg6Sn6", "space_group": "Immm", "property": "plasma frequency and Fermi velocity", "method": {"name": "r²SCAN", "program": "The DFT code and BoltzTraP2 26.3.1", "known_error": "In our tests on 28 metals, its plasma frequencies missed the measured ones by 13% in the median and were mostly too high, most of all in the magnets Fe and FeSn, at 1.7 and 2.6 times the measured."}, "notes": ["BoltzTraP2 interpolated the bands from 6436 irreducible k-points. The sums over the Fermi surface are at 300 K, without spin–orbit coupling. The plasma frequency is Drude's, unscreened. All electrons are taken to have one mean free path λ, which isn't calculated. Correlations that make electrons heavier are left out.", "The remaining notes are on the crystal's structure and ground state.", "r²SCAN puts grey tin, the reference for Sn, about 0.1 eV per atom too far below white tin, the metal (against the real difference in Mehl et al., arXiv:2010.07168). So a metal's formation energy can be about 0.1 eV too high for each Sn atom, as our fit to measured intermetallics also finds, with a wide scatter. That changes its energy above the hull only where elemental Sn is a competing phase."], "values": {"plasma_frequency_eV": 4.83, "rms_fermi_velocity_1e5_m_per_s": 7.74, "resistivity_times_mean_free_path_1e-16_ohm_m2": 17.5, "lowest_plasma_frequency_eV": 4.03, "highest_plasma_frequency_eV": 5.29, "resistivity_times_mean_free_path_along_best_axis_1e-16_ohm_m2": 14.7, "resistivity_times_mean_free_path_along_worst_axis_1e-16_ohm_m2": 26.6}, "structure": {"cell": {"a": 5.893, "b": 9.605, "c": 10.219}, "sites": [["Ca", "2a", 0, 0, 0], ["Ag", "4h", 0, 0.2475, 0.5], ["Ag", "8k", 0.25, 0.25, 0.25], ["Sn", "4g", 0, 0.3469, 0], ["Sn", "4i", 0, 0, 0.3328], ["Sn", "4j", 0.5, 0, 0.1627]], "relaxed_in": "r²SCAN", "starting_structure": "a calculated one from the Alexandria database"}, "ground_state": {"method": "r²SCAN", "program": "dft", "energy_above_hull_meV_per_atom": 76, "magnetic_order": "none"}, "notes_on_the_results": {"notes": ["The plasma frequency is 5.29 eV along c, 5.07 along a and 4.03 along b, with a root mean square of 4.83. On their own k-mesh, these sums have 0.33 states per eV and atom at the Fermi level.", "The resistivity times λ is 14.7 × 10⁻¹⁶ Ω m² along c, 15.2 along a and 26.6 along b, with a harmonic mean of 17.5."]}, "run_times": {"this_property": ["r²SCAN single point with band energies, 17 runs (13 atoms, 160 k-points): from 12 s (bands at 136 k-points) to 67 s (bands at 1,073 k-points) on 16 vCPUs (AMD EPYC), summing to 12 min.", "BoltzTraP2, band interpolation and Boltzmann transport, 5 runs (13 atoms, 6 bands): from 5 s (51 irreducible k-points) to 30 s (2,207 irreducible k-points) on 4 vCPUs (Intel Xeon), summing to 60 s.", "BoltzTraP2, band interpolation and Boltzmann transport (13 atoms, 6 bands, 6,436 irreducible k-points): 2.0 min on 32 vCPUs (Intel Xeon).", "Together these used 4.5 vCPU-hours."]}}